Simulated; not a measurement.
{"step": "MoO2(acac)2* → MoO(acac)2* + O*", "covered_by": "NH*, 16 in the cell, or 9.1 a nm²", "abbreviations": {"acac": "acetylacetonate, C5H7O2"}, "face": "Mo(110)", "about": "Part of a network of reactions for the thermal atomic layer deposition of Mo on itself. The slab was cut from the crystal at rev-vdW-DF2's lattice (a = 3.149 Å), and is 6.7 Å thick, with its lowest 50% of atoms held. In rev-vdW-DF2's tests of this slab with Cl, CO and an adatom, a finer k-mesh than the energies' moved an energy of adsorption by up to 0.03 eV (1.5%), a wider cell (where the site was the same) by 0.02 eV (0.8%), and more held layers by 0.02 eV (0.9%), where the percentages are of those energies' mean size. ", "method": "Plane-wave PAW DFT in our DFT code. rev-vdW-DF2 made the structures and vibrations, from starts that learned potentials proposed, and r²SCAN+rVV10, optB88-vdW and RPBE are single points on those structures. optB88-vdW is close kin to rev-vdW-DF2, so their agreement shows little. RPBE has no dispersion, so it binds large fragments too weakly, to the slab and to each other. A star marks what is adsorbed. Energies are electronic, with no zero-point energy unless they say so. PET-MAD ran with D3 dispersion. The slab is Mo100, with its lowest 50 atoms held, in a cell of 1.75 nm² by 25 Å, with a dipole correction. Its k-mesh is 2×2 shifted for structures and 3×3 for energies, which are extrapolated from a Gaussian smearing of 0.2 eV. Each energy had a search for lower electronic states. rev-vdW-DF2's also tested for a magnet, and the other methods have spin only where it found one. In a bond or a structure the slab's atoms are marked (s) and the layer's (l), and z is from the slab's highest atom under the layer alone. Atoms count as bonded within 1.22 times the sum of their covalent radii plus 0.1 Å, and hollows of different stacking aren't told apart. Wavenumbers are with the slab held still, so by the reduced mass the stretch of a bond to one of its atoms is too low, by up to about half where that atom is much the lighter. The layer is held still too, so the stretch of a heavy atom's bond to one of its light atoms can be several times too low. The layer's copies are spectators, and whatever the equation names is added to them. Every structure has that same count, which stay whole on the slab but are arranged anew, and its energy is taken against the layer alone, as its own search arranged it, which needn't be the lowest way. What is added can squeeze the spectators into the rest of a small cell, which can cost more than on a wide face at this coverage. Only a metal atom that is added, bare or in a complex, may bond to spectators, and not if one of its ligands is their like. Any other bond to one counts as another species, and so as another step. Whether such a layer would form, or last at a process's temperature, isn't tested here. Each reactant and product is at its lowest found, in a cell of its own with the whole layer. But MoO2(acac)2* was sought by landing the free molecule, so a lower form may lie behind a barrier. A path may pass through such a form, and the values still count from the given one.", "the_layer_alone_in_rev-vdW-DF2": {"copies_by_their_bonds": {"N to 3 Mo": 11, "N to 4 Mo": 5}}, "search": "The learned potential PET-MAD began 18 scans and 40 guesses with the bonds half made, tried tops in 64 further arrangements of the spectators, and refined the lowest. DFT tried 2 of its lowest paths, and a lower one may exist. Moves between sites, of the spectators too, are taken to be faster than the step.", "known_errors": ["Against 15 barriers of small molecules on Ru, Rh, Ir and NiAl, derived from measurements (three are those of functionals that match molecular beams, one of them RPBE), the mean absolute error was 0.41 eV (46% of the mean size) in rev-vdW-DF2, 0.50 (55%) in r²SCAN+rVV10, 0.35 (39%) in optB88-vdW and 0.16 (18%) in RPBE. On average rev-vdW-DF2 put the 7 from the gas 0.56 eV (77%) too low, the 5 splittings on the surface 0.29 eV (31%) too low and the 3 recombinations 0.28 eV (22%) too high. In rev-vdW-DF2, 29 differences between them of over 0.2 eV (0.87 on average) were 58% off, and 86% had the right sign. So rev-vdW-DF2 missed our pass mark (0.2 eV and 25%, with differences under 50% off and 85% right in sign). RPBE met it. Trends between faces are barely tested. No measured case had a halogen, a precursor or a large ligand, or was on Mo or a silicide.", "In all 26 whole reactions that were checked against tabulated enthalpies (of metal halides, carbonyls and RuO₄), all four methods put the way from the gaseous precursor to the film too far uphill, by a mean 1.6 to 1.9 eV a molecule (47% to 57% of the mean size). Their spread doesn't show this error, and how it's shared among the steps is unknown.", "That check is of clean faces. Among spectators only two values were checked, water's binding among O on Ru and CO's barrier to burning among O on Rh (with 0.44 of a layer, against the measured 0.5), and the mean absolute error was 0.18 eV (20% of the mean size) in rev-vdW-DF2, 0.33 (37%) in r²SCAN+rVV10, 0.18 (21%) in optB88-vdW and 0.27 (30%) in RPBE. These are too few for a pass.", "A lower arrangement may exist. A fragment that is no step's reactant has seldom had such a start.", "Of 161 random states and tops on covered faces, a search twice as long from another seed found one lower by over 0.1 eV for 29 (18%), by 1.12 eV at most, and only a higher one for 25. It found one for 1 of the 2 that had none.", "In 14 random cases with no spin in the narrower cells, VASP's r²SCAN+rVV10 gave the saddles' heights over their two ends within 0.008 eV of this program's on average (1.0% of their mean size), and 0.04 eV at worst."], "outcome": "The top is a saddle that was converged on DFT's forces, with a negative curvature along its mode. DFT relaxations from its two sides gave the structures before and after it. Those could stop at 0.05 eV/Å, so either may be a shelf and no true minimum.", "top_above_the_reactants_eV": {"covered": {"rev-vdW-DF2": 2.36, "r²SCAN+rVV10": 2.43, "optB88-vdW": 2.35, "RPBE": 2.38, "range": "0.08 eV, 3% of their mean size (0.08 eV without RPBE)"}}, "top_above_the_free_molecule_eV": {"covered": {"rev-vdW-DF2": -2.47, "r²SCAN+rVV10": -3.09, "optB88-vdW": -2.41, "RPBE": 1.61, "range": "4.70 eV, 196% of their mean size (0.68 eV without RPBE)", "signs": "differ, but only by RPBE's"}, "clean": {"rev-vdW-DF2": -5.81, "r²SCAN+rVV10": -6.43, "optB88-vdW": -5.75, "RPBE": -2.28}}, "rise_of_the_top_from_the_clean_face_eV": {"rev-vdW-DF2": 3.34, "r²SCAN+rVV10": 3.34, "optB88-vdW": 3.34, "RPBE": 3.89, "range": "0.55 eV, 16% of their mean size (0.00 eV without RPBE)", "signs": "agree"}, "rates": {"about": "By transition-state theory, at kT/h over the highest in free energy of the top and the two sides, with no tunnelling, diffusion or count of equivalent paths. Where two fragments meet, a constant is per site, and is to be multiplied by both coverages. The adsorbate's atoms vibrate harmonically on a rigid slab, with imaginary modes and those under 50 cm⁻¹ raised to that, which understates the entropy of what is loosely bound. They leave out the layer's own vibrations and the entropy of its arrangements. The products apart have no energy here, so no rise to them is counted.", "°C": [200, 300, 400], "forward": {"rev-vdW-DF2_zero_point_change_to_the_top_eV": -0.04, "rev-vdW-DF2_prefactor_over_the_top_at_300_°C_per_s": "1.9e+13", "log10_rate_constant_per_s": {"rev-vdW-DF2": [-11.5, -7.1, -4.1], "r²SCAN+rVV10": [-12.2, -7.7, -4.6], "optB88-vdW": [-11.4, -7.1, -4.0], "RPBE": [-11.7, -7.3, -4.2], "range": [0.8, 0.6, 0.6], "range_without_RPBE": [0.8, 0.6, 0.6]}}, "from_the_gas": {"about": "Of an ideal gas that is trapped at every collision, and then either leaves or takes this step, on 15 sites a nm². It assumes a free way to where the path begins, which may be a ready hole in the layer, so the real chance may be orders of magnitude lower.", "collisions_per_site_and_s_at_10_Pa": [4500.0, 4100.0, 3700.0], "log10_chance_per_collision_if_the_way_in_is_free": {"rev-vdW-DF2": [0.0, 0.0, 0.0], "r²SCAN+rVV10": [0.0, 0.0, 0.0], "optB88-vdW": [0.0, 0.0, 0.0], "RPBE": [-26.6, -23.6, -21.4], "range": [26.6, 23.6, 21.4], "range_without_RPBE": [0.0, 0.0, 0.0]}}}, "in_rev-vdW-DF2": {"apart": {"MoO2(acac)2*": "Mo to 4 Mo; C to 2 Mo; C to 1 Mo; O to 1 Mo; O to 3 Mo (×2)"}, "along_the_path": {"before": {"eV_against_the_top_on_the_structures_mesh": -1.78, "parting_Mo1–O31_Å": 2.01, "bonded": "Mo to 3 Mo; C to 2 Mo; H to 1 Mo; C to 1 Mo; O to 1 Mo; O to 3 Mo (×2)"}, "top": {"eV_against_the_top_on_the_structures_mesh": 0.0, "parting_Mo1–O31_Å": 2.9, "bonded": "Mo to 4 Mo; C to 2 Mo; H to 1 Mo; C to 1 Mo; O to 1 Mo; O to 3 Mo; O to 2 Mo; Mo to a spectator's N"}, "after": {"eV_against_the_top_on_the_structures_mesh": -0.5, "parting_Mo1–O31_Å": 3.37, "bonded": "Mo to 4 Mo; C to 2 Mo; H to 1 Mo; C to 1 Mo; O to 1 Mo; O to 3 Mo (×2); Mo to a spectator's N"}}, "at_the_top": {"bonds_to_the_slab_Å": {"Mo1–Mo(s)": [2.66, 2.71, 3.14, 3.16], "C8–Mo(s)": [2.4, 2.58], "H9–Mo(s)": [2.16], "C10–Mo(s)": [2.26], "O15–Mo(s)": [2.14], "O30–Mo(s)": [2.04, 2.11, 2.18], "O31–Mo(s)": [1.98, 2.0]}, "own_bonds_Å": {"C2–C6": 1.5, "Mo1–O7": 2.13, "C6–O7": 1.27, "C6–C8": 1.44, "C8–C10": 1.52, "C10–C11": 1.52, "Mo1–O15": 2.1, "C10–O15": 1.4, "C16–C20": 1.51, "Mo1–O21": 2.13, "C20–O21": 1.28, "C20–C22": 1.4, "C22–C24": 1.41, "C24–C25": 1.51, "Mo1–O29": 2.17, "C24–O29": 1.28, "Mo1–O30": 2.16}, "bader_charge_e": -2.49, "bader_charges_e": {"Mo1": 1.63, "C2": 0.01, "C6": 0.8, "O7": -1.11, "C8": -0.29, "C10": 0.3, "C11": 0.02, "O15": -1.06, "C16": 0.02, "C20": 0.75, "O21": -1.13, "C22": -0.06, "C24": 0.78, "C25": 0.0, "O29": -1.11, "O30": -1.08, "O31": -1.04}, "work_function_eV": {"the_layer_alone": 3.08, "with_it": 3.02}, "wavenumbers_cm-1": "256i 45 47 75 87 95 100 108 121 124 143 152 161 167 190 205 216 236 238 257 265 284 289 301 328 370 382 400 408 423 430 461 470 484 496 527 533 553 561 577 630 655 680 755 826 860 922 925 935 973 979 999 1002 1006 1007 1012 1037 1085 1112 1149 1179 1252 1287 1325 1325 1330 1344 1386 1397 1407 1417 1424 1424 1434 1438 1441 1457 1504 1523 2737 2888 2911 2927 2928 2962 2983 2986 2993 2994 3027 3035 3041 3101", "to_the_nearest_spectators_Å": ["Mo1–N(l) 2.21", "H26–H(l) 2.14", "H9–N(l) 2.31"], "structure_Å": "Mo1 0.00 0.00 2.07; C2 3.11 -2.50 3.61; H3 3.54 -2.21 4.59; H4 2.32 -3.24 3.79; H5 3.91 -2.92 2.99; C6 2.51 -1.28 2.97; O7 1.39 -0.88 3.42; C8 3.20 -0.54 1.95; H9 4.29 -0.79 2.00; C10 3.00 0.96 2.06; C11 3.54 1.52 3.37; H12 2.92 1.16 4.21; H13 4.58 1.21 3.56; H14 3.49 2.63 3.38; O15 1.64 1.32 2.00; C16 -2.55 1.71 5.25; H17 -1.79 2.17 5.90; H18 -3.38 1.33 5.87; H19 -2.93 2.51 4.59; C20 -1.93 0.62 4.42; O21 -0.91 0.98 3.73; C22 -2.47 -0.67 4.42; H23 -3.34 -0.85 5.05; C24 -1.94 -1.77 3.71; C25 -2.64 -3.10 3.83; H26 -3.25 -3.23 2.92; H27 -3.30 -3.16 4.71; H28 -1.90 -3.91 3.86; O29 -0.93 -1.76 2.94; O30 -1.95 -0.26 1.18; O31 1.16 -2.51 1.21; Mo(s) 0.98 1.39 -0.04; Mo(s) 2.00 -1.19 -0.03; Mo(s) -1.82 1.42 -0.09; Mo(s) -0.75 -1.21 -0.18; Mo(s) 4.64 -1.18 -0.10; Mo(s) 3.70 1.44 -0.03; Mo(s) -3.46 -1.18 -0.09; Mo(s) 0.31 -3.73 -0.10; N(l) -0.46 2.03 1.31; H(l) -3.68 -5.08 1.95; N(l) 6.07 -2.05 1.22"}}, "notes": ["The two faces' tops are bound in unlike ways, so their difference includes a change of path."], "doubts": ["The barrier to getting through the layer from the gas has no estimate here, and may be what limits this step.", "Some of these results are doubtful; see the notes after them."], "notes_on_the_results": {"doubts": ["In rev-vdW-DF2 1 of 4 starts of MoO2(acac)2* on the clean face didn't stay as they were. The lowest of those became MoO(acac)2* + O*, 0.04 eV below the given state, which may be short-lived."]}, "run_times": ["a search for a fragment's layers with the learned potential PET-MAD (158 atoms): 1,638 s on 16 vCPUs (AMD EPYC).", "anneals by molecular dynamics, and relaxations with a learned potential, and not DFT (132 atoms): 91 s on one shared H100.", "relaxations with a learned potential, and not DFT (132 atoms): 2 s on one shared H100.", "rev-vdW-DF2 relaxation of a slab in our DFT code, 5 runs (132 atoms): 108 to 252 s each on 16 vCPUs (AMD EPYC, Intel Xeon).", "rev-vdW-DF2 single point on a slab in our DFT code, with a search for lower electronic states, 3 runs (132 atoms): 90 to 723 s each on 16 vCPUs (AMD EPYC).", "a search for a fragment's poses with the learned potential PET-MAD (131 atoms): 2,301 s on 16 vCPUs (AMD EPYC).", "a search for a step's saddles with the learned potential PET-MAD, 2 runs (131 to 163 atoms): 2,551 to 6,755 s each on 16 vCPUs (AMD EPYC, Intel Xeon).", "a search for a fragment's poses among spectators with the learned potential PET-MAD (163 atoms): 3,270 s on 16 vCPUs (AMD EPYC).", "rev-vdW-DF2 search for a saddle and its ends in our DFT code, with the learned potential PET-MAD choosing the steps (163 atoms): 4,017 s on 16 vCPUs (Intel Xeon).", "r²SCAN+rVV10 single point on a slab in our DFT code, with a search for lower electronic states, 2 runs (132 to 163 atoms): 503 to 745 s each on 16 vCPUs (AMD EPYC, Intel Xeon).", "optB88-vdW single point on a slab in our DFT code, with a search for lower electronic states, 2 runs (132 to 163 atoms): 181 to 304 s each on 16 vCPUs (AMD EPYC, Intel Xeon).", "RPBE single point on a slab in our DFT code, with a search for lower electronic states, 2 runs (132 to 163 atoms): 101 to 142 s each on 16 vCPUs (AMD EPYC).", "a run of our DFT code that needed more memory (163 atoms): 486 s on 16 vCPUs (Intel Xeon).", "rev-vdW-DF2 single point on a slab in our DFT code, with a search for lower electronic states (163 atoms): 373 s on 32 vCPUs (Intel Xeon).", "rev-vdW-DF2 force constants of an adsorbate by finite differences in our DFT code, 6 runs (163 atoms): 1,043 to 4,132 s each on 16 vCPUs (AMD EPYC, Intel Xeon)."]}